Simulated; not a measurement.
{"title": "The residual resistivity of Mo3Si (A15) with Si on sites of Mo, 6.2 for each 100 of all its sites, which is 8% of its Mo sites", "composition, at.%": {"Si": 31.2, "Mo": 68.8}, "the perfect crystal": "Mo3Si (A15), Pm-3n (223)", "series": ["The residual resistivity of Mo3Si (A15) with Si on sites of Mo", "The residual resistivity of Mo3Si (A15) with defects, about 6 for each 100 of all the crystal's sites", "The residual resistivity of silicides with Si on sites of the other element, about 6 for each 100 of all the crystal's sites"], "method": "The Kubo–Greenwood formula, summed by our own script on the levels and velocities of plane-wave PAW DFT in VASP 6.6.1, in r²SCAN, PBEsol and LDA, all on structures that PBEsol relaxed at 400 eV on 2×2×2 k-points. Each method has one self-consistent run on each cell, on 8 other inequivalent k-points, at 400 eV, with a Gaussian smearing of 0.1 eV and the PBE PAW datasets Si and Mo. The runs have no spin, and no moments were tried. A periodic cell conducts perfectly by itself, so each one's conductivity, as a mean over directions, was summed with an added scattering rate η of 0.1 to 0.5 eV (a Lorentzian's half width), and fitted to 1/(ρ + aη) + cη. The result is the cells' mean ρ, and the extrapolation is our own. The atoms are at rest, so it leaves out phonons, as well as grain boundaries, surfaces, spin–orbit coupling and localisation beyond the cell.", "structures found by": "Three supercells of different shapes each had 48 Si and 144 Mo sites. In each, 12 random Mo atoms were replaced by Si. Each cell was shaken and relaxed on the learned potential PET-MAD, and PBEsol then relaxed its atoms and its cell. The disorder is frozen in, and wasn't annealed. We didn't calculate whether the crystal would hold so much, or would hold it in this form, so a real film may instead have other defects, clusters or a second phase.", "our tests": "We compared about 680 of our results with about 3 defects for each 100 sites, in PBEsol, with the dilute limit by another method and program, which they needn't match exactly. In hosts with ample carriers, about 530 defects with no spin gave a median of 0.99 times that limit, with four fifths between 0.78 and 1.22 times, and all between 0.3 and 2.5. Another 70 weak scatterers, whose limit is under 5 µΩ·cm, gave 0.8 to 2.3 times, and 34 that were run with spin 0.2 to 1.9. In semimetals and other hosts with few carriers, 46 gave 0.1 to 3.3 times. That leaves out the cases that we call unresolved and ten whose guests lay in another place, and no larger amount was compared. The functionals share these errors, so their spread is no bound on them.", "lab check": "This method narrowly passed its lab check on crystals. r²SCAN (or PBEsol, for three with moments) was off by a factor of 1.32 on average, where our limit for passing is 1.35, against the measured residual resistivities of 21 crystals with 2 to 26% of vacancies or solutes. It gave 0.6 to 1.3 times the measured value, but 3.5 times for one nitride whose perfect crystal is unstable. It put in the right order all ten pairs that differ only in amount, and whose measured values differ by over 20%. None had interstitials or exchanged atoms, and none was of NiAl, TiN, Ru, Mo, Rh or Ir.", "results": {"r²SCAN": {"the residual resistivity, in µΩ·cm": 75.2, "the same from each cell alone, µΩ·cm": [70.3, 75.1, 80.3], "the same from η of 0.2 to 0.6 eV, µΩ·cm": 77.7, "the same for the perfect crystal, which should give zero, µΩ·cm": 2.9, "states at the Fermi level, per eV and atom": 0.49, "the perfect crystal's states there": 0.41}, "PBEsol": {"the residual resistivity, in µΩ·cm": 75.3, "the same from each cell alone, µΩ·cm": [72.0, 74.0, 79.9], "the same from η of 0.2 to 0.6 eV, µΩ·cm": 77.8, "the same for the perfect crystal, which should give zero, µΩ·cm": 3.2, "states at the Fermi level, per eV and atom": 0.53, "the perfect crystal's states there": 0.43}, "LDA": {"the residual resistivity, in µΩ·cm": 75.6, "the same from each cell alone, µΩ·cm": [72.7, 74.0, 80.0], "the same from η of 0.2 to 0.6 eV, µΩ·cm": 78.0, "the same for the perfect crystal, which should give zero, µΩ·cm": 3.2, "states at the Fermi level, per eV and atom": 0.53, "the perfect crystal's states there": 0.43}}, "the methods' range, as % of their mean": 1, "the resistivity over the number of defects for each 100 of all the sites, µΩ·cm": {"r²SCAN": 12, "PBEsol": 12, "LDA": 12}, "each element's rough share of the states at the Fermi level within the atoms' spheres, in r²SCAN, %": {"Si": 4, "Mo": 96}, "the relaxed cells, in PBEsol": {"density, g/cm³": 8.73, "the perfect crystal's density, g/cm³": 9.2, "swelling over the perfect crystal with as many sites, % by volume (unsure by 0.5 points or more)": -0.3, "the largest principal strain of any cell against the perfect crystal, at equal volumes, % (unsure by up to 2 points)": 0.7, "rms move of the atoms from their sites, Å": 0.08, "shortest and typical distance from an atom of the first element to the nearest of the second, Å": {"Si–Si": [2.34, 2.69], "Si–Mo": [2.35, 2.66], "Mo–Mo": [2.39, 2.42]}}, "the first cell": {"vectors, Å": [[-0.016, -9.648, -9.737], [0.015, -9.675, 9.764], [-14.491, -0.001, -0.024]], "atoms, Å": [["Si", -7.25, -12.1, 2.47], ["Si", -9.67, -14.54, 0.05], ["Si", -6.05, -14.44, 2.28], ["Si", -7.25, -7.29, -2.36], ["Si", -9.67, -9.63, -4.83], ["Si", -7.27, -6.02, -4.58], ["Si", -7.25, -7.26, 2.46], ["Si", -9.65, -9.69, 0.02], ["Si", -7.26, -16.91, -2.41], ["Si", -9.69, -9.66, 4.9], ["Si", -7.27, -2.44, -2.44], ["Si", -9.63, -14.48, 4.88], ["Si", -7.26, -12.06, -7.28], ["Si", -9.66, -4.83, -0.02], ["Si", -7.28, -12.06, -2.42], ["Si", -9.67, -4.86, 4.87], ["Si", -7.24, -7.21, -7.28], ["Si", -9.67, -9.66, -9.74], ["Si", -2.43, -12.12, 2.47], ["Si", -4.81, -14.5, -0.01], ["Si", -2.4, -7.21, -2.53], ["Si", -4.83, -9.63, -4.83], ["Si", -2.41, -6.04, -5.07], ["Si", -2.42, -7.3, 2.38], ["Si", -4.82, -9.65, 0.02], ["Si", -4.95, -7.08, 1.22], ["Si", -2.26, -8.44, -0.3], ["Si", -2.42, -7.24, 7.27], ["Si", -4.82, -9.67, 4.88], ["Si", -2.46, -6.07, 4.67], ["Si", -2.42, -2.42, -2.44], ["Si", -4.83, -4.84, -4.85], ["Si", -2.41, -12.09, -7.27], ["Si", -4.81, -4.81, -0.01], ["Si", -2.41, -12.04, -2.42], ["Si", -4.81, -4.85, 4.86], ["Si", -2.4, -16.92, 2.41], ["Si", -4.84, -9.65, -9.73], ["Si", -12.07, -12.09, 2.45], ["Si", -0.02, -14.5, 0.03], ["Si", -11.98, -7.05, -2.46], ["Si", -0.03, -9.65, -4.87], ["Si", -10.96, -10.02, -2.27], ["Si", -13.19, -9.27, -2.59], ["Si", -12.09, -7.24, 2.34], ["Si", -14.46, -9.73, -0.03], ["Si", -12.1, -7.37, 7.07], ["Si", -0.01, -9.66, 4.88], ["Si", -12.13, -8.45, 4.56], ["Si", -12.08, -12.02, 7.33], ["Si", -14.47, -14.47, 4.89], ["Si", -10.86, -4.59, -2.47], ["Si", -12.08, -12.03, -7.3], ["Si", -14.47, -4.83, -0.03], ["Si", -12.14, -12.23, -2.38], ["Si", -0.01, -4.86, 4.87], ["Si", -12.05, -7.17, -7.21], ["Si", -14.46, -19.3, -0.01], ["Si", -12.21, -15.83, -0.45], ["Si", -11.93, -18.03, 0.37], ["Mo", -9.65, -12.11, 1.24], ["Mo", -9.66, -12.06, 3.66], ["Mo", -7.25, -10.89, 0.02], ["Mo", -7.24, -13.3, 0.03], ["Mo", -8.4, -14.51, 2.47], ["Mo", -9.64, -7.2, -3.66], ["Mo", -9.67, -7.26, -1.19], ["Mo", -7.25, -8.38, -4.88], ["Mo", -6.07, -9.66, -2.41], ["Mo", -8.58, -9.67, -2.43], ["Mo", -9.66, -7.26, 1.22], ["Mo", -9.66, -7.27, 3.65], ["Mo", -7.23, -6.04, 0.02], ["Mo", -7.25, -8.48, 0.03], ["Mo", -6.04, -9.69, 2.45], ["Mo", -8.45, -9.68, 2.45], ["Mo", -9.63, -7.27, 6.09], ["Mo", -9.77, -16.93, -1.18], ["Mo", -7.22, -6.04, 4.87], ["Mo", -7.25, -8.47, 4.88], ["Mo", -6.03, -9.69, 7.32], ["Mo", -8.42, -9.66, 7.33], ["Mo", -9.67, -12.07, 6.12], ["Mo", -9.67, -2.4, -1.2], ["Mo", -7.24, -10.88, 4.9], ["Mo", -7.24, -13.32, 4.9], ["Mo", -6.05, -4.85, -2.39], ["Mo", -8.51, -4.83, -2.43], ["Mo", -9.67, -2.4, 1.25], ["Mo", -9.68, -12.06, -6.07], ["Mo", -7.25, -1.21, 0.0], ["Mo", -7.25, -3.61, 0.02], ["Mo", -6.05, -4.83, 2.43], ["Mo", -8.46, -4.83, 2.43], ["Mo", -9.7, -12.1, -3.65], ["Mo", -9.68, -12.14, -1.18], ["Mo", -7.26, -10.84, -4.85], ["Mo", -7.27, -13.27, -4.86], ["Mo", -6.06, -14.49, -2.43], ["Mo", -8.46, -14.52, -2.43], ["Mo", -9.65, -16.93, 1.26], ["Mo", -9.62, -7.23, -6.08], ["Mo", -7.24, -15.72, 0.0], ["Mo", -7.24, -18.13, 0.03], ["Mo", -6.03, -9.65, -7.29], ["Mo", -8.45, -9.64, -7.28], ["Mo", -4.84, -12.1, 1.24], ["Mo", -4.84, -12.12, 3.69], ["Mo", -2.43, -10.79, 0.02], ["Mo", -2.43, -13.25, 0.03], ["Mo", -1.21, -14.52, 2.46], ["Mo", -3.69, -14.52, 2.47], ["Mo", -4.86, -7.24, -3.61], ["Mo", -4.79, -7.27, -1.14], ["Mo", -2.4, -8.4, -4.85], ["Mo", -1.07, -9.66, -2.44], ["Mo", -3.61, -9.65, -2.43], ["Mo", -4.81, -7.27, 3.58], ["Mo", -2.41, -6.06, 0.01], ["Mo", -1.21, -9.67, 2.43], ["Mo", -3.63, -9.72, 2.48], ["Mo", -4.83, -7.25, 6.07], ["Mo", -4.83, -16.91, -1.22], ["Mo", -2.43, -8.44, 4.88], ["Mo", -1.23, -9.66, 7.32], ["Mo", -3.63, -9.67, 7.32], ["Mo", -4.83, -12.09, 6.14], ["Mo", -4.83, -2.41, -1.2], ["Mo", -2.41, -10.89, 4.9], ["Mo", -2.42, -13.36, 4.91], ["Mo", -1.18, -4.81, -2.41], ["Mo", -3.61, -4.84, -2.42], ["Mo", -4.82, -2.42, 1.24], ["Mo", -4.84, -12.06, -6.08], ["Mo", -2.41, -1.2, 0.01], ["Mo", -2.4, -3.62, 0.01], ["Mo", -1.17, -4.84, 2.42], ["Mo", -3.61, -4.84, 2.42], ["Mo", -4.84, -12.08, -3.64], ["Mo", -4.84, -12.06, -1.22], ["Mo", -2.42, -10.88, -4.86], ["Mo", -2.41, -13.36, -4.85], ["Mo", -1.25, -14.5, -2.42], ["Mo", -3.65, -14.48, -2.42], ["Mo", -4.84, -16.91, 1.22], ["Mo", -4.8, -7.26, -6.09], ["Mo", -2.43, -15.69, 0.0], ["Mo", -2.42, -18.12, 0.01], ["Mo", -1.22, -9.63, -7.3], ["Mo", -3.63, -9.66, -7.3], ["Mo", 0.0, -12.1, 1.25], ["Mo", -0.01, -12.08, 3.67], ["Mo", -12.06, -10.99, 0.01], ["Mo", -12.07, -13.48, 0.04], ["Mo", -10.85, -14.49, 2.46], ["Mo", -13.28, -14.5, 2.44], ["Mo", -14.44, -7.2, -3.7], ["Mo", -14.47, -7.24, -1.24], ["Mo", -12.06, -5.98, -4.87], ["Mo", -12.08, -8.42, -4.87], ["Mo", -14.48, -7.27, 1.18], ["Mo", -0.02, -7.26, 3.64], ["Mo", -12.06, -6.02, -0.01], ["Mo", -12.07, -8.52, -0.12], ["Mo", -10.86, -9.66, 2.42], ["Mo", -13.28, -9.67, 2.4], ["Mo", -0.05, -7.27, 6.06], ["Mo", -0.02, -16.91, -1.23], ["Mo", -12.08, -6.1, 4.83], ["Mo", -10.85, -9.66, 7.34], ["Mo", -13.31, -9.67, 7.3], ["Mo", 0.01, -12.07, 6.12], ["Mo", 0.0, -2.39, -1.2], ["Mo", -12.08, -10.78, 4.86], ["Mo", -12.06, -13.23, 4.89], ["Mo", -13.21, -4.79, -2.45], ["Mo", -14.47, -2.39, 1.21], ["Mo", -14.48, -12.07, -6.11], ["Mo", -12.08, -1.07, 0.01], ["Mo", -12.07, -3.57, -0.01], ["Mo", -10.86, -4.83, 2.42], ["Mo", -13.27, -4.83, 2.42], ["Mo", -14.49, -12.09, -3.66], ["Mo", -0.01, -12.12, -1.2], ["Mo", -12.08, -10.85, -4.74], ["Mo", -12.09, -13.29, -4.9], ["Mo", -10.86, -14.56, -2.44], ["Mo", -13.33, -14.57, -2.47], ["Mo", -14.38, -16.91, 1.19], ["Mo", -0.03, -7.21, -6.1], ["Mo", -10.86, -9.63, -7.27], ["Mo", -13.29, -9.62, -7.3]]}, "run_times": ["relaxations with the learned potential PET-MAD, and not DFT, 4 runs (192 atoms): 28 to 91 s each on 4 vCPUs (AMD EPYC, Intel Xeon).", "PBEsol relaxation, in VASP, 6 runs (192 atoms): 660 to 4,331 s each on 32 vCPUs (AMD EPYC).", "r²SCAN single point with optical matrix elements, in VASP, 6 runs (192 atoms): 1,639 to 4,195 s each on 32 vCPUs (AMD EPYC, Intel Xeon).", "PBEsol single point with optical matrix elements, in VASP, 6 runs (192 atoms): 1,049 to 2,653 s each on 32 vCPUs (AMD EPYC, Intel Xeon).", "LDA single point with optical matrix elements, in VASP, 6 runs (192 atoms): 816 to 3,070 s each on 32 vCPUs (AMD EPYC, Intel Xeon)."]}